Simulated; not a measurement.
{"formula": "Ba2ZnWO6", "space_group": "Fm-3m", "property": "relaxed structure and ground state", "method": {"name": "RPBE", "program": "dft", "in_general": "The crystal is relaxed with density functional theory in a plane-wave PAW code, using RPBE, a GGA functional, with spin. DFT starts from a learned potential's guess (PET-MAD or PET-OMat) where that lies near the starting structure, and from the starting structure too where the guess goes far. A few collinear magnetic orders are tried wherever a moment survives, and the relaxation keeps the starting symmetry unless such an order lowers it. All this is at 0 K, for perfectly ordered crystals, without zero-point energy, spin–orbit coupling, a Hubbard U or long-range dispersion forces."}, "values": {"volume_Å3_per_atom": 14.23, "density_g_per_cm3": 7.23, "formation_energy_eV_per_atom": -2.262, "band_gap_eV": 3.05, "least_direct_gap_eV": 3.1, "magnetic_order": "none"}, "structure": {"cell": {"a": 8.288}, "sites": [["Ba", "8c", 0.25, 0.25, 0.25], ["Zn", "4a", 0, 0, 0], ["W", "4b", 0.5, 0.5, 0.5], ["O", "24e", 0.2645, 0, 0]], "relaxed_in": "RPBE", "starting_structure": "a calculated one from the Materials Project", "before_relaxation": {"space_group": "Fm-3m", "cell": {"a": 8.261}, "sites": [["Ba", "8c", 0.25, 0.25, 0.25], ["Zn", "4a", 0, 0, 0], ["W", "4b", 0.5, 0.5, 0.5], ["O", "24e", 0.2623, 0, 0]]}}, "notes_on_the_results": {"notes": ["Relaxed Ba₂ZnWO₆: space group Fm-3m, 10 atoms in the primitive cell, 14.23 Å³ per atom, 7.23 g/cm³", "Neighbours: Ba has 12 O at 2.93 Å [BaO₁₂ cuboctahedron]. Zn has 6 O at 2.19 Å [ZnO₆ octahedron]. W has 6 O at 1.95 Å [WO₆ octahedron]. O has 1 W at 1.95 Å, 1 Zn at 2.19 Å (W–O–Zn 180°) and 4 Ba at 2.93 Å. The shortest Ba–Zn distance is 3.59 Å and Ba–W 3.59 Å.", "Formation energy: −2.262 eV per atom, from bcc Ba (space group Im-3m), hcp Zn (space group P6_3/mmc), bcc W (space group Im-3m) and O₂ molecules.", "Magnetism: no moments survive from a start with parallel spins.", "Band gap (RPBE): 3.05 eV, indirect, from Γ to X. The least direct gap is 3.10 eV, at X."]}, "run_times": {"this_calculation": ["RPBE single point, 2 runs (10 atoms): 4 s (7×7×7 k-mesh) and 11 s (4×4×4 k-mesh, spin-polarised) on 4 vCPUs (Intel Xeon).", "RPBE relaxation (10 atoms, 4×4×4 k-mesh, 7 steps): 8 s on 4 vCPUs (AMD EPYC).", "RPBE single point with band energies, 3 runs (10 atoms, 4×4×4 k-mesh): from 2 s (bands at 12 k-points) to 3 s (bands at 33 k-points) on 4 vCPUs (AMD EPYC), summing to 7 s.", "Together these used 2.0 vCPU-minutes."]}}